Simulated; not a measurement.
{"formula": "Mg2CdTe3", "space_group": "Cc", "property": "point defect", "of": {"defect": "N on Te's site", "site": ["Te", "4a", 0.3748, 0.2524, 0.6272]}, "method": {"name": "r²SCAN+rVV10 supercell at one k-point, searched from several starting structures in PBEsol, corrected for its size, and set against HSE06's band edges", "program": "VASP 6.6.1, with our DFT code for the band edges and the permittivity, and pydefect 0.10.1 for the correction", "known_error": "Twenty-four acceptors' levels were 0.26 eV from measured ones on average, and mostly too deep; formation energies were 0.5 eV off for Schottky and Frenkel pairs, nearly all in halides, and a like calculation of neutral oxygen vacancies was 0.8 eV off."}, "notes": ["Charges from +3 to −1 were calculated, in a supercell of 48 atoms whose images lie 12.1 Å apart. There, at one mean-value k-point, away from Γ, VASP relaxed 16 defect structures with PBEsol, and then, with r²SCAN+rVV10, the best at each charge that the defect held. A relaxation stops, often at its first step in the second functional, once it is predicted to gain under 4 meV more in the first or 8 meV in the second, and that gain is counted. One that runs out of steps may have up to 50 meV left. The size correction (after Kumagai and Oba) uses a static permittivity of 8.1 to 8.2 by axis. Of three sites it is on the one that is lowest at a charge of −1, by 0.03 and 0.37 eV in PBEsol. Its other charges were started only there, and on another site its levels may differ.", "Only the nearest neighbours are listed, so longer bonds may be left out.", "The remaining notes are on the crystal's structure and ground state.", "The gap in r²SCAN+rVV10 is typically 20 to 30% too narrow, by our tests.", "With spin–orbit coupling a gap in r²SCAN+rVV10 is usually too narrow, so it needn't be nearer the real one than the gap without."], "caution": "Some of these results are doubtful; see the notes after them.", "values": {"stable_charges": null, "transition_levels": null, "formation_energy_with_fermi_level_at_valence_band_top_eV": null, "formation_energy_with_fermi_level_in_mid_gap_eV": null}, "structure": {"cell": {"a": 7.914, "b": 13.713, "c": 7.921, "beta": 109.45}, "sites": [["Mg", "4a", 0, 0.0831, 0], ["Mg", "4a", 0.0017, 0.2495, 0.5001], ["Cd", "4a", 0.0016, 0.4161, 1.0007], ["Te", "4a", 0.3733, 0.0853, 0.122], ["Te", "4a", 0.3748, 0.2524, 0.6272], ["Te", "4a", 0.3806, 0.4166, 0.1272]], "relaxed_in": "r²SCAN+rVV10", "starting_structure": "a calculated one from the Alexandria database"}, "ground_state": {"method": "r²SCAN+rVV10", "program": "our DFT code", "energy_above_hull_meV_per_atom": 2, "magnetic_order": "none"}, "notes_on_the_results": {"notes": ["The band edges are HSE06's, by our DFT code, 2.7 eV apart. Aligned by the mean electrostatic potential, HSE06's valence-band top lies 0.26 eV below r²SCAN+rVV10's, and its conduction-band bottom 0.06 eV above r²SCAN+rVV10's, whose gap is 2.39 eV with the supercell's settings. These values leave out spin–orbit coupling, which narrows the ground state's gap by 0.26 eV. Unless it is said below, a deep level stays put while those edges move, so its depth changes by that edge's shift.", "The defect's levels aren't settled, since at a charge of +3 the whole cell rearranged. Started from the same rearrangement, the perfect supercell gains nothing that matters in PBEsol, so the rearrangement is the defect's own, and reaches too far for this cell.", "The study goes on without counting those runs of the defect, so none of the numbers below is settled. As the Fermi level rises through the gap, the defect's charge goes from 0 to −1. (0/−1) lies 0.31 eV above the valence-band top and 2.40 eV below the conduction-band bottom: its hole traps itself on a pair of Te that were 4.30 Å apart, though it is at the point of spreading. That comes from the closed shell's own orbital, counted from the band edge, which avoids the self-interaction that spreads such a carrier. This level moves with that edge, so HSE06's shift is no part of its depth.", "At a charge of −1, it has 3 Mg at 2.04 Å and 1 Cd at 2.23 Å, where Te had 3 Mg at 2.78 Å and 1 Cd at 2.83 Å, and 3 Mg atoms have moved 0.7 Å towards the defect's site. At a charge of 0 the defect has the trapped hole. It is shared by two Te, which close from 4.30 to 3.87 Å and hold 38% and 28% of its orbital.", "Formation energy, not settled: 1.82 eV with the Fermi level in mid-gap (2.87 eV at the valence-band top and 0.47 eV at the conduction-band bottom), under the conditions of growth that favour the defect most, with chemical potentials, counted from the elements at 0 K, of −1.03 eV for N and −1.03 eV for Te, in equilibrium with elemental Cd, N₂ gas at 1000 K and 1 bar and solid MgTe from the Materials Project. These energies put the crystal 2 meV per atom above its competing phases of other formulas, which is within the functional's error, so it is taken as level with them, which narrows the chemical potentials' range or fixes them.", "At a charge of 0 the defect can capture an electron from the conduction-band bottom, which frees 2.40 eV. Its luminescence isn't settled, since its levels aren't, so these numbers are only for information. The atoms then move, by 5.7 amu^½ Å in mass-weighted distance, and give 0.59 eV to phonons, so the emission peaks at 1.82 eV. Of that relaxation, 0.10 eV is the correction for the cell's size, mostly for the ions' polarisation beyond it. The motion and its forces are only those within the cell. By the forces that set off that motion, the phonons' mean energy is 18 meV, and so the Huang–Rhys factor is 32. That makes the band 0.24 eV wide at half its height in the cold, and 0.42 eV at 300 K. The two states' parabolas cross 1.4 eV up, which is the classical barrier to capture without light. Any error in HSE06's gap passes into these energies.", "At a charge of +3 at least one starting structure didn't settle, or rearranged the whole cell, and is left out.", "These further numbers aren't settled. A state at a charge of +3 isn't counted, since the whole cell rearranged. If it is counted, then by r²SCAN+rVV10's own states, at +3, +2, +1 and −1, without the trapped one, the uncounted state at a charge of +3 misses being stable by 0.30 eV."]}, "run_times": {"this_property": ["Our DFT code, r²SCAN single point, 2 runs (12 atoms): 36 s (3×3×3 k-mesh) and 56 s (96 k-points) on 4 vCPUs (Intel Xeon Platinum 8488C).", "Our DFT code, r²SCAN single point with band energies, 3 runs (12 atoms): from 12 s (3×3×3 k-mesh, bands at 5 k-points) to 37 s (3×3×3 k-mesh, bands at 80 k-points) on 4 vCPUs (AMD EPYC), summing to 81 s.", "Our DFT code, HSE06 single point with band energies (12 atoms, 3×3×3 k-mesh, bands at 1 k-point): 86 s on 16 vCPUs (AMD EPYC).", "Our DFT code, r²SCAN DFPT Γ-point phonons, permittivity and Born charges with their ground state (12 atoms, 36 k-points, further k-points of its own for the field's response): 77 s on 16 vCPUs (AMD EPYC).", "pydefect, finite-size charge corrections, 24 runs: 2 to 3 s each on 4 vCPUs (AMD EPYC), summing to 55 s.", "Its runs, timed or not, include those on the perfect crystal, and any on an element, but not those behind its hull of competing phases."]}}